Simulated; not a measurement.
{"formula": "Ti2Pd2Cu2InAl", "space_group": "P-4m2", "property": "plasma frequency and Fermi velocity", "method": {"name": "r²SCAN", "program": "The DFT code and BoltzTraP2 26.3.1", "known_error": "In our tests on 28 metals, its plasma frequencies missed the measured ones by 13% in the median and were mostly too high, most of all in the magnets Fe and FeSn, at 1.7 and 2.6 times the measured."}, "notes": ["BoltzTraP2 interpolated the bands from 168 irreducible k-points. The sums over the Fermi surface are at 300 K, without spin–orbit coupling. The plasma frequency is Drude's, unscreened. All electrons are taken to have one mean free path λ, which isn't calculated. Correlations that make electrons heavier are left out."], "values": {"plasma_frequency_eV": 3.13, "rms_fermi_velocity_1e5_m_per_s": 3.4, "resistivity_times_mean_free_path_1e-16_ohm_m2": 18.4, "lowest_plasma_frequency_eV": 2.92, "highest_plasma_frequency_eV": 3.24, "resistivity_times_mean_free_path_along_best_axis_1e-16_ohm_m2": 17.5, "resistivity_times_mean_free_path_along_worst_axis_1e-16_ohm_m2": 20.3}, "structure": {"cell": {"a": 4.351, "c": 6.323}, "sites": [["Ti", "1a", 0, 0, 0], ["Ti", "1c", 0.5, 0.5, 0.5], ["Pd", "2g", 0, 0.5, 0.2703], ["Cu", "2g", 0, 0.5, 0.7329], ["In", "1b", 0.5, 0.5, 0], ["Al", "1d", 0, 0, 0.5]], "relaxed_in": "r²SCAN", "starting_structure": "a calculated one from the Open Quantum Materials Database"}, "ground_state": {"method": "r²SCAN", "program": "dft", "energy_above_hull_meV_per_atom": 2, "magnetic_order": "none"}, "notes_on_the_results": {"notes": ["The plasma frequency is 3.24 eV in the ab plane and 2.92 along c, with a root mean square of 3.13. On their own k-mesh, these sums have 0.49 states per eV and atom at the Fermi level.", "The resistivity times λ is 17.5 × 10⁻¹⁶ Ω m² in the ab plane and 20.3 along c, with a harmonic mean of 18.4."]}, "run_times": {"this_property": ["r²SCAN single point with band energies, 2 runs (8 atoms, 392 k-points): 21 s (bands at 75 k-points) and 33 s (bands at 168 k-points) on 4 vCPUs (AMD EPYC).", "r²SCAN single point with band energies (8 atoms, 392 k-points, bands at 320 k-points): 19 s on 16 vCPUs (AMD EPYC).", "BoltzTraP2, band interpolation and Boltzmann transport, 2 runs (8 atoms): 5 s (5 bands, 75 irreducible k-points) and 5 s (6 bands, 168 irreducible k-points) on 4 vCPUs (AMD EPYC).", "Together these used 9.3 vCPU-minutes."]}}